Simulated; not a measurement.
{"formula": "V3InC", "space_group": "Cmcm", "property": "magnetic moments under pressure", "method": {"name": "r²SCAN, from cells of slightly less and more volume with the shape and atoms relaxed, at 0 K", "program": "dft", "known_error": "In our tests of r²SCAN on three strongly magnetic metals, the net moment's fall with pressure was within 12% of the measured one in two of them, but three times too small in YFe₂, and in 29 crystals whose d ln m/d ln V was 1 or more, another meta-GGA found no magnetic order in half, and typically differed by a factor of two in the rest."}, "notes": ["The remaining notes are on the crystal's structure and ground state.", "r²SCAN can give a metal moments that are too large, or that the real one lacks, and can choose the wrong order."], "structure": {"cell": {"a": 3.009, "b": 11.046, "c": 8.23}, "sites": [["V", "4c", 0, 0.0198, 0.25], ["V", "8f", 0, 0.3868, 0.0375], ["In", "4c", 0, 0.741, 0.25], ["C", "4a", 0, 0, 0]], "relaxed_in": "r²SCAN", "starting_structure": "a guess, made by putting other elements into a known structure and scaling its cell"}, "values": {"log_moment_slope_with_log_volume": 3.2, "hydrostatic_bulk_modulus_GPa": 140}, "ground_state": {"method": "r²SCAN", "program": "dft", "energy_above_hull_meV_per_atom": 94, "magnetic_order": "antiferromagnetic"}, "notes_on_the_results": {"notes": ["With 2% less and more volume (steps of 0.02 in ln V), and the shape and atoms relaxed, in the same magnetic order, the pressure changes by +2.95 and −2.66 GPa, which is a bulk modulus of 140 GPa. Each 1% of volume changes a by 0.28%, b by 0.54% and c by 0.18%.", "The integral of the spin density's size, which is 0.46 μB per atom, changes by −6.52% when squeezed and by +6.29% when stretched, so d ln m/d ln V is 3.20."]}, "run_times": {"this_property": ["r²SCAN relaxation in a fixed cell, 6 runs (20 atoms, 360 k-points, spin-polarised): from 49 s (3 steps) to 1.8 min (5 steps) on 16 vCPUs (Intel Xeon), summing to 7.3 min."]}}